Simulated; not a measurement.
{"formula": "Ba2HgS5", "space_group": "Pnma", "property": "band gap under pressure", "method": {"name": "r²SCAN+rVV10, from cells of slightly less and more volume with the shape and atoms relaxed, at 0 K", "program": "dft", "known_error": "In our tests of r²SCAN on nine mostly stiff crystals without moments, the gap's dE/d ln V was on average 1.0 eV from the measured one and its dE/dP 7 meV per GPa, though a soft crystal's error per GPa can be many times that."}, "notes": ["The slopes leave out spin–orbit coupling, which can change them.", "The remaining notes are on the crystal's structure and ground state.", "The gap in r²SCAN+rVV10 is typically 20 to 30% too narrow, by our tests."], "caution": "Some of these results are doubtful; see the notes after them.", "structure": {"cell": {"a": 12.203, "b": 8.611, "c": 8.334}, "sites": [["Ba", "8d", 0.1878, 0.0067, 0.1431], ["Hg", "4c", 0.4915, 0.25, 0.9845], ["S", "4c", 0.1771, 0.25, 0.4448], ["S", "4c", 0.3056, 0.25, 0.9097], ["S", "4c", 0.4725, 0.25, 0.4296], ["S", "8d", 0.068, 0.5499, 0.8024]], "relaxed_in": "r²SCAN+rVV10", "starting_structure": "a measured one from the Crystallography Open Database"}, "values": {"gap_slope_with_pressure_meV_per_GPa": 0.9, "gap_slope_with_log_volume_eV": -0.03, "least_direct_gap_slope_with_log_volume_eV": -0.09, "hydrostatic_bulk_modulus_GPa": 35.8}, "ground_state": {"method": "r²SCAN+rVV10", "program": "dft", "energy_above_hull_meV_per_atom": 0, "band_gap_eV": 1.9, "band_gap_with_spin_orbit_eV": 1.89, "magnetic_order": "none"}, "notes_on_the_results": {"notes": ["With 2% less and more volume (steps of 0.02 in ln V), and the shape and atoms relaxed, the pressure changes by +0.75 and −0.68 GPa, which is a bulk modulus of 35.8 GPa. Each 1% of volume changes a by 0.15%, b by 0.45% and c by 0.40%.", "The r²SCAN+rVV10 gap changes by −1 meV when squeezed and by −2 meV when stretched, so dE/d ln V is −0.03 eV and dE/dP is 0.9 meV per GPa. The two sides differ, so that slope is rough.", "The least direct gap changes by +1 meV when squeezed and by −3 meV when stretched, so its dE/d ln V is −0.09 eV and its dE/dP is 2.6 meV per GPa. The two sides differ, so that slope is rough.", "A slope of under 1 eV in the volume is within the method's error, so even its sign is unsure."]}, "run_times": {"this_property": ["r²SCAN+rVV10 relaxation in a fixed cell, 6 runs (32 atoms, 75 k-points): from 20 s (3 steps) to 96 s (6 steps) on 16 vCPUs, summing to 4.9 min.", "r²SCAN+rVV10 single point with band energies, 3 runs (32 atoms, 18 k-points, bands at 21 k-points): 29 to 46 s each on 16 vCPUs (Intel Xeon), summing to 2.0 min.", "Together these used 1.8 vCPU-hours."]}}